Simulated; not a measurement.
{"formula": "YMnCrO6", "space_group": "P-31c", "property": "infrared spectrum", "method": {"name": "r²SCAN+U (U = 1.7 eV on Mn and 1 eV on Cr), from the harmonic vibrations at Γ and the Born charges, with those charges from Berry phases, and with the electronic permittivity in HSE06", "program": "dft", "known_error": "In our tests of r²SCAN on 200 measured infrared and Raman lines of 41 crystals, half of the frequencies were within 1.6% and nine in ten within 7%, soft ones worst, but no intensity was compared with a measurement; none of those tests was on a magnet."}, "notes": ["In our tests HSE06's electronic permittivity was 5% below the measured one in MnO, and 7 to 25% below PBEsol+U's in four oxides.", "By symmetry, the optical modes are 3A1g + 8Eg, seen in Raman spectra alone; 5A2u + 9Eu, seen in infrared spectra alone; and 4A1u + 5A2g, seen in neither.", "Only a few kinds of bond are examined in naming a mode's motion, so it may also stretch others.", "The lines are at their harmonic, transverse frequencies, and a negative one is imaginary. Stability away from Γ wasn't calculated. Intensities are areas, averaged over directions and for a mole of the formula as it's written. A relative one has the largest as 100, and is null where symmetry forbids the line. Brackets give the direction of the field that is absorbed. Only the main shares of the kinetic energy are given.", "The remaining notes are on the crystal's structure and ground state.", "In our tests on oxides, the gap in r²SCAN with a U missed measured ones by 0.5 eV on average, and was about as often too wide as too narrow.", "r²SCAN+U can choose the wrong magnetic order, or give one to a crystal that really has none."], "caution": "Some of these results are doubtful; see the notes after them.", "structure": {"cell": {"a": 4.909, "c": 9.695}, "sites": [["Y", "2b", 0, 0, 0], ["Mn", "2c", "1/3", "2/3", 0.25], ["Cr", "2d", "2/3", "1/3", 0.25], ["O", "12i", 0.0032, 0.3726, 0.643]], "relaxed_in": "r²SCAN+U (U = 1.7 eV on Mn and 1 eV on Cr)", "starting_structure": "a calculated one from the Open Quantum Materials Database"}, "values": {"infrared_active_lines": 14, "strongest_line_cm-1": null, "as_calculated_for_the_unstable_structure": {"strongest_line_cm-1": 457, "its_intensity_km_per_mol": 5651, "total_intensity_km_per_mol": 12682, "highest_polar_longitudinal_frequency_cm-1": 752, "lines": [{"frequency_cm-1": -125, "symmetry": "Eu (⊥ c)", "relative_intensity": 22, "raman_active": false, "kinetic_energy": "O 53%, Y 20%, Mn 20%"}, {"frequency_cm-1": 103, "symmetry": "Eg", "relative_intensity": null, "raman_active": true, "kinetic_energy": "O 46%, Mn 37%, Cr 18%"}, {"frequency_cm-1": 134, "symmetry": "Eu (⊥ c)", "relative_intensity": 0, "raman_active": false, "kinetic_energy": "Y 92%"}, {"frequency_cm-1": 145, "symmetry": "A2u (∥ c)", "relative_intensity": 9, "raman_active": false, "kinetic_energy": "Y 45%, O 32%, Mn 20%"}, {"frequency_cm-1": 163, "symmetry": "A2g", "relative_intensity": null, "raman_active": false, "kinetic_energy": "O 52%, Cr 26%, Mn 22%"}, {"frequency_cm-1": 179, "symmetry": "Eu (⊥ c)", "relative_intensity": 7, "raman_active": false, "kinetic_energy": "Y 49%, O 41%"}, {"frequency_cm-1": 213, "symmetry": "A2g", "relative_intensity": null, "raman_active": false, "kinetic_energy": "Mn 50%, Cr 47%"}, {"frequency_cm-1": 215, "symmetry": "A2u (∥ c)", "relative_intensity": 0, "raman_active": false, "kinetic_energy": "Cr 45%, Mn 31%, O 17%"}, {"frequency_cm-1": 224, "symmetry": "A1u", "relative_intensity": null, "raman_active": false, "kinetic_energy": "Y 95%"}, {"frequency_cm-1": 224, "symmetry": "Eg", "relative_intensity": null, "raman_active": true, "kinetic_energy": "O 72%, Cr 20%"}, {"frequency_cm-1": 256, "symmetry": "Eu (⊥ c)", "relative_intensity": 2, "raman_active": false, "kinetic_energy": "O 90%"}, {"frequency_cm-1": 300, "symmetry": "A2u (∥ c)", "relative_intensity": 6, "raman_active": false, "kinetic_energy": "O 68%, Y 18%"}, {"frequency_cm-1": 310, "symmetry": "Eg", "relative_intensity": null, "raman_active": true, "kinetic_energy": "O 80%"}, {"frequency_cm-1": 325, "symmetry": "A1u", "relative_intensity": null, "raman_active": false, "kinetic_energy": "O 97%"}, {"frequency_cm-1": 332, "symmetry": "Eu (⊥ c)", "relative_intensity": 46, "raman_active": false, "kinetic_energy": "O 57%, Cr 36%"}, {"frequency_cm-1": 335, "symmetry": "A2g", "relative_intensity": null, "raman_active": false, "kinetic_energy": "O 80%"}, {"frequency_cm-1": 347, "symmetry": "Eg", "relative_intensity": null, "raman_active": true, "kinetic_energy": "O 68%, Cr 25%"}, {"frequency_cm-1": 363, "symmetry": "A1g", "relative_intensity": null, "raman_active": true, "kinetic_energy": "O 100%"}, {"frequency_cm-1": 448, "symmetry": "Eu (⊥ c)", "relative_intensity": 2, "raman_active": false, "kinetic_energy": "O 46%, Mn 35%, Cr 18%"}, {"frequency_cm-1": 456, "symmetry": "Eg", "relative_intensity": null, "raman_active": true, "kinetic_energy": "O 63%, Mn 19%, Cr 18%"}, {"frequency_cm-1": 457, "symmetry": "Eu (⊥ c)", "relative_intensity": 100, "raman_active": false, "kinetic_energy": "O 83%", "motion": "stretches Mn–O and Cr–O"}, {"frequency_cm-1": 481, "symmetry": "Eg", "relative_intensity": null, "raman_active": true, "kinetic_energy": "O 81%, Mn 16%", "motion": "stretches Mn–O and Cr–O"}, {"frequency_cm-1": 518, "symmetry": "A2g", "relative_intensity": null, "raman_active": false, "kinetic_energy": "O 97%", "motion": "stretches Mn–O and Cr–O"}, {"frequency_cm-1": 519, "symmetry": "A2u (∥ c)", "relative_intensity": 3, "raman_active": false, "kinetic_energy": "O 97%", "motion": "stretches Cr–O"}, {"frequency_cm-1": 536, "symmetry": "Eu (⊥ c)", "relative_intensity": 1, "raman_active": false, "kinetic_energy": "O 97%", "motion": "stretches Mn–O"}, {"frequency_cm-1": 547, "symmetry": "Eg", "relative_intensity": null, "raman_active": true, "kinetic_energy": "O 98%", "motion": "stretches Mn–O"}, {"frequency_cm-1": 602, "symmetry": "Eu (⊥ c)", "relative_intensity": 0, "raman_active": false, "kinetic_energy": "O 93%", "motion": "stretches Mn–O"}, {"frequency_cm-1": 606, "symmetry": "A2u (∥ c)", "relative_intensity": 25, "raman_active": false, "kinetic_energy": "O 53%, Mn 28%, Cr 18%", "motion": "stretches Mn–O"}, {"frequency_cm-1": 631, "symmetry": "Eg", "relative_intensity": null, "raman_active": true, "kinetic_energy": "O 92%", "motion": "stretches Mn–O and Cr–O"}, {"frequency_cm-1": 647, "symmetry": "A1g", "relative_intensity": null, "raman_active": true, "kinetic_energy": "O 100%", "motion": "stretches Mn–O"}, {"frequency_cm-1": 650, "symmetry": "A1u", "relative_intensity": null, "raman_active": false, "kinetic_energy": "O 100%", "motion": "stretches Mn–O"}, {"frequency_cm-1": 681, "symmetry": "A1u", "relative_intensity": null, "raman_active": false, "kinetic_energy": "O 98%", "motion": "stretches Cr–O"}, {"frequency_cm-1": 715, "symmetry": "A1g", "relative_intensity": null, "raman_active": true, "kinetic_energy": "O 100%", "motion": "stretches Cr–O"}, {"frequency_cm-1": 743, "symmetry": "A2g", "relative_intensity": null, "raman_active": false, "kinetic_energy": "O 68%, Cr 17%, Mn 15%", "motion": "stretches Cr–O and Mn–O"}]}}, "ground_state": {"method": "r²SCAN+U", "program": "dft", "energy_above_hull_meV_per_atom": 91, "magnetic_order": "ferromagnetic"}, "notes_on_the_results": {"notes": ["No line or strength counts as a value, since the structure is unstable.", "The Born charges, as means over directions and each element's atoms, are 5.03 for Y, 3.32 for Mn, 6.44 for Cr and −2.46 for O. A line's dipole needn't follow from the mean Born charges, since their principal values run from 1.46 to 4.25 for Mn, from 3.95 to 7.68 for Cr and from −3.99 to −0.75 for O.", "An imaginary frequency means that in r²SCAN+U the crystal would distort along that vibration. Moving the atoms along the vibration at 125i cm⁻¹ would lower the space group to Cc or C2, or further, depending on how its components are combined."]}, "run_times": {"this_property": ["r²SCAN+U finite-difference Γ-point phonons with their ground state (18 atoms, 256 k-points, spin-polarised): 11 min on 16 vCPUs (Intel Xeon).", "r²SCAN+U single point with Berry-phase polarisation, 10 runs (18 atoms, 256 k-points, spin-polarised): 21 s to 2.1 min each on 16 vCPUs, summing to 8.1 min.", "HSE06 single point (18 atoms, 48 k-points, spin-polarised): 2.3 min on 16 vCPUs (Intel Xeon).", "HSE06 DFPT permittivity and Born charges with their ground state (18 atoms, 48 k-points, further k-points of its own for the field's response, spin-polarised): 6.1 min on 32 vCPUs (AMD EPYC).", "Together these used 9.1 vCPU-hours."]}}